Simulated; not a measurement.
{"formula": "Ba3NiRu2O9", "space_group": "P6_3/mmc", "property": "lattice thermal conductivity", "of": {"temperature_K": 300}, "method": {"name": "the phonons' Boltzmann equation with three-phonon, four-phonon and isotope scattering but none by spins, and wave-like tunnelling between branches, on forces from r²SCAN+U", "program": "The DFT code, phono3py 4.13 and FourPhonon 1.3, with our own scripts for the force constants", "known_error": "In our test of r²SCAN near 300 K on 44 crystals that are bonded in three dimensions, it lay typically 13% above single crystals' measured values and 50% above polycrystals', and one in ten was off by a factor of 2. None of those was a metal or a magnet, or held hydrogen."}, "notes": ["The crystal is taken as perfectly ordered, and any mixing of its elements on one kind of site, as in a solid solution, would usually lower the conductivity, and greatly if their masses differ widely.", "The conductivity is a mean over directions, for the perfect lattice as it is at 0 K, whether or not that survives to this temperature.", "The force constants were fitted to the forces in 22 randomly displaced supercells, with Born charges found by perturbation theory with PBEsol+U, on the crystal as relaxed in that, with a U of 6.2 eV on Ni and 3.5 eV on Ru.", "The strongest bonds set the cubic forces' share, which says little of a loosely held atom.", "The carriers' medians are weighted by the heat that each mode carries, and that of the free path needn't be the product of the other two. These medians follow whichever modes still carry the heat, so more scattering can raise them.", "Branches are counted from the lowest at each wavevector.", "The phonons' mesh has 147 wavevectors, and a listed mode's share of the heat is that of all its equivalent wavevectors together. The modes nearest Γ also stand for the longer waves that the mesh misses, so their shares, and those of the lowest frequencies, depend on the mesh.", "Tunnelling between branches is in the conductivity, and is left out of the shares of the heat and of the medians.", "The grains' walls are taken to scatter every phonon. The values by axis within one grain have the bulk crystal's tunnelling.", "An element's sites are numbered in the order in which the structure lists them.", "The heat capacity and the diffusivity too are the vibrations' alone.", "Wavevectors q are in the reciprocal axes of the conventional cell.", "The remaining notes are on the crystal's structure and ground state.", "A non-collinear magnetic order, of which none was calculated, may be lower.", "r²SCAN+U can choose the wrong magnetic order, or give one to a crystal that really has none."], "caution": "The crystal's structure or ground state is in some doubt; see the notes after the results.", "values": {"conductivity_W_per_m_K": 3.8, "conductivity_by_axis_W_per_m_K": {"a": 3.9, "b": 3.9, "c": 3.6}, "isotopically_pure_conductivity_W_per_m_K": 3.8, "conductivity_in_100_nm_grains_W_per_m_K": 2.8, "conductivity_by_axis_within_one_100_nm_grain_W_per_m_K": {"a": 2.9, "b": 2.9, "c": 2.6}, "frequency_below_which_heat_is_carried_in_100_nm_grains_cm-1": {"50%": 66, "90%": 208}, "percent_of_heat_by_the_lowest_three_branches_in_100_nm_grains": 42, "lattice_thermal_diffusivity_mm2_per_s": 1.5, "isochoric_heat_capacity_MJ_per_m3_K": 2.49, "heat_carriers": {"median_free_path_nm": 25, "median_speed_km_per_s": 2.7, "median_lifetime_ps": 9.4, "percent_of_heat_capacity_that_carries_half_the_heat": 0.78}, "frequency_below_which_heat_is_carried_cm-1": {"50%": 59, "90%": 176}, "percent_of_heat_by_frequency_cm-1": {"0 to 50": 29, "50 to 100": 47, "100 to 150": 10, "150 to 200": 5, "200 to 250": 3, "250 to 300": 1, "over 300": 5}, "percent_of_heat_by_branch": {"1": 15, "2": 19, "3": 14, "4": 5, "5": 15, "6": 1, "7 to 90": 32}, "modes_that_carry_the_most_heat": [{"branch": 3, "at": "q = (1/7, 0, 0)", "equivalent_wavevectors": 6, "frequency_cm-1": 53, "speed_km_per_s": 5.3, "lifetime_ps": 16, "percent_of_heat": 10.6}, {"branch": 5, "at": "q = (1/7, 0, 1/3)", "equivalent_wavevectors": 12, "frequency_cm-1": 65, "speed_km_per_s": 4.7, "lifetime_ps": 9.8, "percent_of_heat": 8.4}, {"branch": 2, "at": "q = (1/7, 0, 1/3)", "equivalent_wavevectors": 12, "frequency_cm-1": 39, "speed_km_per_s": 2.9, "lifetime_ps": 21, "percent_of_heat": 7.0}, {"branch": 5, "at": "q = (0, 0, 1/3)", "equivalent_wavevectors": 2, "frequency_cm-1": 45, "speed_km_per_s": 5.4, "lifetime_ps": 28, "percent_of_heat": 5.8}, {"branch": 2, "at": "q = (1/7, 0, 0)", "equivalent_wavevectors": 6, "frequency_cm-1": 30, "speed_km_per_s": 3.0, "lifetime_ps": 22, "percent_of_heat": 4.4}, {"branch": 1, "at": "q = (1/7, 0, 1/3)", "equivalent_wavevectors": 12, "frequency_cm-1": 36, "speed_km_per_s": 2.8, "lifetime_ps": 14, "percent_of_heat": 4.3}, {"branch": 1, "at": "q = (1/7, 0, 0)", "equivalent_wavevectors": 6, "frequency_cm-1": 27, "speed_km_per_s": 2.7, "lifetime_ps": 19, "percent_of_heat": 3.1}, {"branch": 7, "at": "q = (1/7, 1/7, 0)", "equivalent_wavevectors": 6, "frequency_cm-1": 87, "speed_km_per_s": 4.2, "lifetime_ps": 8.6, "percent_of_heat": 2.5}], "heat_capacity_weighted_anharmonic_linewidth_percent_of_frequency": 1.8, "cubic_forces_at_classical_thermal_displacements_percent_of_harmonic": 17, "four_phonon_percent_of_heat_carrying_phonons_scattering": 7, "tunnelling_percent_of_conductivity": 9}, "structure": {"cell": {"a": 5.757, "c": 14.155}, "sites": [["Ba", "2b", 0, 0, 0.25], ["Ba", "4f", "1/3", "2/3", 0.0889], ["Ni", "2a", 0, 0, 0], ["Ru", "4f", "1/3", "2/3", 0.6538], ["O", "6h", 0.5163, 0.0326, 0.25], ["O", "12k", 0.1708, 0.3416, 0.5832]], "relaxed_in": "r²SCAN+U (U = 2.4 eV on Ni)", "starting_structure": "a calculated one from the Materials Project"}, "ground_state": {"method": "r²SCAN+U", "program": "dft", "energy_above_hull_meV_per_atom": 0, "magnetic_order": "antiferromagnetic"}, "notes_on_the_results": {"notes": ["The forces are those of the antiferromagnetic state that was calculated, at 0 K. Its spins then have less symmetry than the crystal, so the fit averages the force constants over their domains, and misses the harmonic forces by 3.0%. Heat that the spins carry is left out, and so is their scattering of phonons. That scattering would lower the lattice's part, above all where the spins are disordered. In our test at 300 K, MnF₂, MnO and MnTe, and NiO and Fe₂O₃ with a U, came out at 0.7 to 1.4 times their measured conductivities, but Cr₂O₃ at 3.4 times.", "The conductivity would be 7% higher without four-phonon scattering, and 1% lower in the relaxation-time approximation.", "Our own correction for the longest sound waves, which phono3py's mesh samples poorly, gives 17% of the conductivity.", "Tunnelling isn't calculated again for the mean values without four-phonon scattering, with one isotope of each element and in grains, but is held at 0.34 W/(m K).", "By the fitted force constants, the lowest optical mode at Γ is 60 cm⁻¹, moving the atoms mostly perpendicular to c, with 55% of its kinetic energy on Ba (55% on Ba2), 19% on O (18% on O2), 15% on Ru and 10% on Ni; and the lowest mode of the waves that double the cell, at A, is 33 cm⁻¹, moving the atoms mostly perpendicular to c, with 53% of its kinetic energy on Ba (37% on Ba2 and 16% on Ba1), 22% on Ru and 17% on O (12% on O2). Under 40 cm⁻¹ the fit can be off by tens of cm⁻¹, and can hide a weak instability.", "A separate calculation of its harmonic spectrum, by frozen waves, found no imaginary mode at its own wavevectors.", "The remaining notes are on the crystal's structure and ground state.", "In its magnetic order, a distortion shifts atoms by up to 0.05 Å, which is averaged out in the structure that is given.", "The crystal has moments on Ru, which has no U, and in our tests on such compounds the gap in r²SCAN+U was typically a third of HSE06's.", "The ground state leaves out spin–orbit coupling, which is strong on Ru, and can change or remove the moments, and with them the order and any gap."]}, "run_times": {"this_property": ["Drawing of randomly displaced supercells: 4 s on 4 vCPUs (AMD EPYC).", "r²SCAN+U single point, 22 runs (spin-polarised): from 2.4 min (240 atoms, 2 k-points) to 8.0 min (300 atoms, 2 k-points) on 16 vCPUs, summing to 1.7 h.", "r²SCAN+U single point, 4 runs (300 atoms, 2×2×2 k-mesh, spin-polarised): 8.0 to 9.5 min each on 32 vCPUs (AMD EPYC), summing to 35 min.", "PBEsol+U single point (60 atoms, 12 k-points, spin-polarised): 59 s on 4 vCPUs (AMD EPYC).", "PBEsol+U single point (60 atoms, 48 k-points, spin-polarised): 43 s on 16 vCPUs (AMD EPYC).", "PBEsol+U relaxation (60 atoms, 12 k-points, spin-polarised, 7 steps): 37 s on 16 vCPUs (AMD EPYC).", "PBEsol+U single point with band energies, 2 runs (60 atoms, 48 k-points, spin-polarised): 63 s (bands at 22 k-points) and 90 s (bands at 40 k-points) on 16 vCPUs (AMD EPYC).", "PBEsol+U DFPT permittivity and Born charges with their ground state (60 atoms, 36 k-points, 144-point k-mesh for the field's response in a reduced basis, spin-polarised): 50 min on 32 vCPUs (Intel Xeon).", "phono3py and FourPhonon, phonon Boltzmann transport with three-phonon scattering and randomly sampled four-phonon processes, after a fit of force constants to given forces (30 atoms, 147 three-phonon q-points): 3.6 min on 16 vCPUs (AMD EPYC).", "Together these used 75 vCPU-hours."]}}